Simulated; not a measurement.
{"formula": "In3Ga4Sn4", "space_group": "Amm2", "property": "Mössbauer parameters", "of": {"nucleus": "119Sn"}, "method": {"name": "r²SCAN", "program": "dft", "known_error": "In our tests its isomer shifts missed 27 measured ones by 0.12 mm/s on average, and its splittings were typically a quarter off, and too large for tin(II)."}, "notes": ["The parameters are for atoms at rest. Velocities are for the γ ray of 23.87 keV. The splitting has the sign of eQVzz, for the excited level's tabulated quadrupole moment Q of −132 mb (Stone, IAEA, INDC(NDS)-0833, 2021). A site's number counts its element's sites in the structure's order.", "The isomer shift is against CaSnO₃ or SnO₂, from the density at the nucleus by a straight line that is fitted to the measured shifts of 27 sites. How well it ranks similar crystals hasn't been tested.", "Spin–orbit coupling is left out, which can move the gradients at and beside In and Sn. In our tests it moved some heavy elements' by next to nothing, and Bi's in Bi₂Se₃ by over half.", "Where the asymmetry is near 1, the signs and Vzz's axis say little.", "The remaining notes are on the crystal's structure and ground state.", "r²SCAN puts grey tin, the reference for Sn, about 0.1 eV per atom too far below white tin, the metal (against the real difference in Mehl et al., arXiv:2010.07168). So a metal's formation energy can be about 0.1 eV too high for each Sn atom, as our fit to measured intermetallics also finds, with a wide scatter. That changes its energy above the hull only where elemental Sn is a competing phase."], "structure": {"cell": {"a": 8.294, "b": 5.074, "c": 12.591}, "sites": [["In", "2a", 0, 0, 0], ["In", "4c", 0.3024, 0, 0.1521], ["Ga", "2a", 0, 0, 0.6824], ["Ga", "2b", 0.5, 0, 0.6313], ["Ga", "4c", 0.2135, 0, 0.5179], ["Sn", "2a", 0, 0, 0.3203], ["Sn", "2b", 0.5, 0, 0.3859], ["Sn", "4c", 0.2845, 0, 0.8282]], "relaxed_in": "r²SCAN", "starting_structure": "a calculated one from the Alexandria database"}, "values": {"sites": {"Sn1": {"isomer_shift_mm_per_s": 2.75, "quadrupole_splitting_mm_per_s": 0.33, "Vzz_1e21_V_per_m2": 3.5, "asymmetry": 0.99}, "Sn2": {"isomer_shift_mm_per_s": 2.59, "quadrupole_splitting_mm_per_s": -0.3, "Vzz_1e21_V_per_m2": 3.29, "asymmetry": 0.76, "Vzz_axis": "along c (towards a neighbouring Ga)"}, "Sn3": {"isomer_shift_mm_per_s": 2.87, "quadrupole_splitting_mm_per_s": -0.18, "Vzz_1e21_V_per_m2": 1.99, "asymmetry": 0.73, "Vzz_axis": "along b"}}, "mean_isomer_shift_mm_per_s": 2.77}, "ground_state": {"method": "r²SCAN", "program": "dft", "energy_above_hull_meV_per_atom": 144, "magnetic_order": "none"}, "notes_on_the_results": {"notes": ["At Sn1, a coarser mesh of k-points changes the quadrupole splitting by 0.05 mm/s.", "At Sn1 the asymmetry is so near 1 that the quadrupole splitting and Vzz have no sign.", "At Sn3, a coarser mesh of k-points changes the quadrupole splitting by 0.02 mm/s.", "By Löwdin's projections, Sn1's valence shell holds 1.55 s and 2.28 p electrons, of which the p orbital along the axis of Vzz holds 0.72 electrons, and the two across it 0.78 each on average; Sn2's valence shell holds 1.50 s and 2.36 p electrons, of which the p orbital along the axis of Vzz holds 0.74 electrons, and the two across it 0.81 each on average; Sn3's valence shell holds 1.60 s and 2.20 p electrons, of which the p orbital along the axis of Vzz holds 0.72 electrons, and the two across it 0.74 each on average. These counts move charge from anions to cations, so they compare only between sites with like neighbours, and to about 0.03 electron. In our tests an imbalance of under 0.2 electron followed the gradient poorly. In a few test crystals an s electron was worth about +3.6 mm/s of shift, and a p electron −0.4."]}, "run_times": {"this_property": ["r²SCAN single point with electric field gradients (11 atoms, 750 k-points): 37 s on 16 vCPUs (Intel Xeon).", "r²SCAN single point with electric field gradients (11 atoms, 320 k-points): 68 s on 4 vCPUs (Intel Xeon).", "r²SCAN single point (11 atoms, 320 k-points): 1.8 min on 4 vCPUs (Intel Xeon).", "Together these used 21 vCPU-minutes."]}}